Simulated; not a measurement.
{"formula": "Bi2S3", "space_group": "Pnma", "property": "point defect", "of": {"defect": "O on S's site", "site": ["S", "4c", 0.2141, 0.25, 0.3067]}, "method": {"name": "r²SCAN+rVV10 supercell at one k-point, searched from several starting structures in PBEsol, corrected for its size, and set against HSE06's band edges", "program": "VASP 6.6.1, with our DFT code for the band edges and the permittivity, and pydefect 0.10.1 for the correction", "known_error": "This sort of defect wasn't checked systematically, but donors' levels deeper than 0.1 eV were 0.4 eV from measured ones on average, and anion vacancies' 0.6 eV; formation energies were 0.5 eV off for Schottky and Frenkel pairs, nearly all in halides, and a like calculation of neutral oxygen vacancies was 0.8 eV off."}, "notes": ["Charges from +4 to −2 were calculated, in a supercell of 60 atoms whose images lie 11.1 Å apart. There, at one mean-value k-point, away from Γ, VASP relaxed 23 defect structures with PBEsol, and then, with r²SCAN+rVV10, the best at each charge that the defect held. A relaxation stops, often at its first step in the second functional, once it is predicted to gain under 4 meV more in the first or 8 meV in the second, and that gain is counted. One that runs out of steps may have up to 50 meV left. The size correction (after Kumagai and Oba) uses a static permittivity of 19 to 95 by axis. Of three sites it is on the one that is lowest at a charge of 0, by 0.14 and 0.26 eV in PBEsol. Its other charges were started only there, and on another site its levels may differ.", "The remaining notes are on the crystal's structure and ground state.", "Without spin–orbit coupling, the gap in r²SCAN+rVV10 of a compound of Pb, Bi or Po can be far wider than the real one, as it is in PbTe and Bi₂Te₃.", "With spin–orbit coupling a gap in r²SCAN+rVV10 is usually too narrow, so it needn't be nearer the real one than the gap without."], "caution": "Some of these results are doubtful; see the notes after them.", "values": {"host_band_gap_eV": 1.99, "stable_charges": [4, 0], "further_charges_may_be_stable": true, "transition_levels": [{"charges": "+4/0", "above_valence_band_eV": 0.55, "below_conduction_band_eV": 1.44}], "formation_energy_with_fermi_level_at_valence_band_top_eV": {"+4": -1.66, "+2": -0.28, "0": 0.54}, "formation_energy_with_fermi_level_in_mid_gap_eV": 0.54, "growth_for_these_energies": {"favours_the_defect": "most", "chemical_potentials_from_elements_at_0_K_eV": {"O": -2.09, "S": -0.41}, "in_equilibrium_with": ["solid Bi₂OS₂ from the Materials Project"]}}, "structure": {"cell": {"a": 11.361, "b": 3.987, "c": 11.076}, "sites": [["Bi", "4c", 0.0133, 0.25, 0.1743], ["Bi", "4c", 0.3393, 0.25, 0.9672], ["S", "4c", 0.0491, 0.25, 0.6286], ["S", "4c", 0.2141, 0.25, 0.3067], ["S", "4c", 0.3784, 0.25, 0.5572]], "relaxed_in": "r²SCAN+rVV10", "starting_structure": "a measured one from the Crystallography Open Database"}, "ground_state": {"method": "r²SCAN+rVV10", "program": "our DFT code", "energy_above_hull_meV_per_atom": 0, "magnetic_order": "none"}, "notes_on_the_results": {"notes": ["Aligned by the mean electrostatic potential, HSE06's valence-band top lies 0.29 eV below r²SCAN+rVV10's, and its conduction-band bottom 0.09 eV above r²SCAN+rVV10's, whose gap is 1.60 eV with the supercell's settings. These values leave out spin–orbit coupling, which narrows the ground state's gap by 0.47 eV. Unless it is said below, a deep level stays put while those edges move, so its depth changes by that edge's shift.", "The level (+4/0) is where those two charges cross, but the charge +3 may be stable between them, since its electron might trap itself in so polar a crystal, and no distortion that would trap it was calculated. Whatever that state's energy, the charges +4 and +2 cross 0.69 eV above the valence-band top and 1.29 eV below the conduction-band bottom. The charge of 0 may not be stable at all, since the state at a charge of +3 may lie lower.", "At a charge of 0, it has 3 Bi at 2.26 to 2.30 Å, where S had 3 Bi at 2.71 to 2.74 Å, and lies 0.7 Å off the site. At a charge of +4, it has 1 S at 1.58 Å and 1 Bi at 2.60 Å, where S had 3 Bi at 2.71 to 2.74 Å, and lies 1.9 Å off the site, and one S atom has moved 0.9 Å towards the defect's site.", "At a charge of +2 it or the atoms near it can rearrange, but the best such structure that was found misses being stable by 0.28 eV where it comes nearest: it has 1 S at 1.65 Å and 2 Bi at 2.45 to 2.48 Å, where S had 3 Bi at 2.71 to 2.74 Å, and lies 1.6 Å off the site.", "These further numbers aren't settled. A state at a charge of +3 isn't counted, since this method can't put a further, loosely held hole on the same footing as the trapped first one. If it is counted, then by r²SCAN+rVV10's own states, at +4, +3, +2, +1 and 0, without the trapped one, (+4/0) lies 0.55 eV above the valence-band top, and the metastable (+4/+3) lies 0.96 eV above the valence-band top. The distortion that traps the hole costs 0.51 eV, so that its light would peak at 1.40 eV.", "With the Fermi level at the valence-band top, the formation energy is 0.46 eV at a charge of +1. By these runs that charge is never stable.", "O₂ is taken as no richer than at 1000 K and 1 bar, and all else is at 0 K. With the Fermi level less than 0.42 eV above the valence-band top its energy is below zero, so it would form until it had pushed the Fermi level back.", "No charge more positive than +4 was calculated, though it may reach one, so a level may be missing, and the formation energy too high. An electron that might trap itself beside it wasn't sought. Only the nearest neighbours are listed, so longer bonds may be left out.", "The remaining notes are on the crystal's structure and ground state.", "Only estimates put some other structures of this formula higher, so one may still be lower. They rest partly on a stored DFT result in ABINIT's r²SCAN, shifted by a fit to the scale of our DFT code's r²SCAN+rVV10, and partly on a structure that a learned potential relaxed, and DFT didn't."]}, "run_times": {"this_property": ["Our DFT code, r²SCAN single point, 2 runs (20 atoms): 8 s (20 k-points) and 15 s (90 k-points) on 4 vCPUs (AMD EPYC).", "Our DFT code, r²SCAN single point with band energies, 3 runs (20 atoms, 20 k-points): from 5 s (bands at 22 k-points) to 7 s (bands at 44 k-points) on 16 vCPUs (AMD EPYC), summing to 19 s.", "Our DFT code, r²SCAN single point with band energies, 3 runs (20 atoms): from 9 s (20 k-points, bands at 10 k-points) to 18 s (48 k-points, bands at 4 k-points) on 4 vCPUs (AMD EPYC), summing to 36 s.", "Our DFT code, HSE06 single point with band energies (20 atoms, 24 k-points, bands at 5 k-points): 73 s on 32 vCPUs (AMD EPYC).", "Our DFT code, r²SCAN DFPT Γ-point phonons, permittivity and Born charges with their ground state (20 atoms, 32 k-points, 108-point k-mesh for the density and further k-points of its own for the field's response): 1.8 min on 16 vCPUs (AMD EPYC).", "pydefect, finite-size charge corrections, 26 runs: 2 to 8 s each on 4 vCPUs, summing to 66 s.", "Its runs, timed or not, include those on the perfect crystal, and any on an element, but not those behind its hull of competing phases."]}}